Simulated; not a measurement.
{"formula": "Pd5S2", "space_group": "C2/c", "property": "orbital make-up of the electronic states", "method": {"name": "r²SCAN, with Löwdin's projections of the states", "program": "our DFT code", "known_error": "In our tests on 61 crystals, our DFT code and VASP agreed within 0.05 eV on a centre and 1 point on a share nine times in ten, but another choice of orbitals often changes a share by 10 to 60% of itself, and typically moves a centre by 0.1 eV, or by 0.3 for an early metal's d and 0.7 for a metal's p."}, "notes": ["Our DFT code projects the states on free atoms' orbitals, made orthogonal by Löwdin's method, and our own script averages over energy, so counts and shares are approximate.", "A shell's centre is the mean energy of the middle 80% of its filled states, over all its element's atoms, and its marks are the means around their 10% and 90% points. Its count includes its share of the bonds, so a formally empty shell has one too.", "Energies are from the Fermi level, and states are counted down to −12 eV, or −17 for S 3p. A shell may have gaps between its marks, so its centre is a mean and needn't be a level. Weight in a distant band can pull a mark far out, and the centre too.", "Densities of states are of both spins, and are converged to about 5%, except beside narrow peaks and in dips. Those at the Fermi level are averaged over about 0.1 eV, so beside a steep edge they take in its tail.", "The rest of the states lies in shells that aren't named, such as most elements' outer s, or in no orbital, as between the atoms. Most metals' empty p shells aren't projected on, so their neighbours' counts and shares take in part of that weight."], "values": {"filled_shells": {"Pd 4d": {"electrons_per_atom": 9.2, "centre_eV": -2.7, "lower_mark_eV": -5.2, "upper_mark_eV": -1.0}, "S 3p": {"electrons_per_atom": 4.3, "centre_eV": -5.63, "lower_mark_eV": -7.4, "upper_mark_eV": -1.0}}, "states_at_the_fermi_level_per_eV_per_atom": 0.54, "mean_states_per_eV_per_atom_in_ranges_from_the_fermi_level": {"−1.5 to 0 eV": 1.14, "−0.3 to 0 eV": 0.52, "0 to 0.3 eV": 0.53, "0 to 1.5 eV": 0.38}, "shares_at_the_fermi_level_percent": {"Pd 4d": 61, "S 3p": 27, "the rest": 11}, "states_at_the_fermi_level_per_eV_per_atom_of_its_element": {"Pd 4d": 0.46, "S 3p": 0.52}}, "structure": {"cell": {"a": 13.492, "b": 5.828, "c": 5.487, "beta": 98.43}, "sites": [["Pd", "4e", 0, 0.137, 0.25], ["Pd", "8f", 0.0995, 0.4424, 0.9295], ["Pd", "8f", 0.2196, 0.1331, 0.2648], ["S", "8f", 0.1183, 0.1838, 0.6163]], "relaxed_in": "r²SCAN", "starting_structure": "a calculated one from the Alexandria database"}, "ground_state": {"method": "r²SCAN", "program": "our DFT code", "energy_above_hull_meV_per_atom": 59, "magnetic_order": "none"}, "notes_on_the_results": {"notes": ["Within 1.5 eV of the Fermi level the density of states, per eV and atom and averaged over about 0.1 eV, is highest (2.18) at the lower end of that range. Within 1.5 eV of the Fermi level it is lowest (0.040) at the upper end of that range."]}, "run_times": {"this_property": ["Our DFT code, r²SCAN single point with density of states (14 atoms, 7×7×7 k-mesh, 12×12×12 k-mesh for the density of states): 69 s on 16 vCPUs (AMD EPYC)."]}}